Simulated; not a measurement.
{"formula": "Pt3Au2Ga8", "space_group": "Cmmm", "property": "optical response and colour of a metal", "method": {"name": "r²SCAN", "program": "dft", "known_error": "In our tests on 21 metals, its reflectance near 633 nm missed the measured one by 4 percentage points in the median, but by 19 to 28 in copper, TiN and AuAl₂, and in an earlier test by 38 in VN."}, "notes": ["The spectrum is that of independent particles, without local fields or spin–orbit coupling. The free electrons' damping isn't calculated, but taken as 0.1 eV. The transitions between bands are smeared by 0.1 eV, and their lifetimes, which would smooth peaks and dips, are left out.", "A reflectance is a flat surface's at normal incidence, and the colour is that of its mirror reflection in daylight. They and ε are means over polarisations. The film is free-standing and has that mean ε, and the sunlight is AM1.5G. The sphere is far smaller than the wavelength, and a value for a range is a mean over photon energy.", "The lowest plasmon is taken as the first energy at which ε₁ rises through zero with an ε₂ under 2, or under 5 if that zero is sharp. The strongest peak of energy loss can lie far higher. Over 8 eV ε₁ often grazes zero, so the plasmon can be many eV wide, and another zero could have counted. Its energy hasn't been tested against measurement."], "structure": {"cell": {"a": 8.566, "b": 12.447, "c": 4.245}, "sites": [["Pt", "2a", 0, 0, 0], ["Pt", "4h", 0.248, 0, 0.5], ["Au", "4i", 0, 0.2572, 0], ["Ga", "4j", 0, 0.1312, 0.5], ["Ga", "4j", 0, 0.3851, 0.5], ["Ga", "8p", 0.2443, 0.3761, 0]], "relaxed_in": "r²SCAN", "starting_structure": "a calculated one from the Alexandria database"}, "values": {"unscreened_plasma_energy_of_free_electrons_eV": 5.28, "least_unscreened_plasma_energy_over_polarisations_eV": 4.79, "polarisation_of_plasmon_and_onset": "along c", "lowest_plasmon_eV": 14.84, "interband_onset_eV": null, "reflectance_percent": {"450 nm": 59, "550 nm": 63, "633 nm": 64, "650 nm": 64}, "permittivity_at_633_nm": {"ε1": -8.6, "ε2": 23}, "interband_ε2": {"0.5 eV": 81, "0.75 eV": 57, "1 eV": 49, "1.25 eV": 40, "1.5 eV": 28, "2 eV": 22, "3 eV": 14, "5 eV": 5.9}, "plasmonic_quality_−ε1/ε2_at_633_nm": 0.37, "colour_CIELAB": {"L*": 83, "a*": -1, "b*": 3, "C*": 3}, "sunlight_absorbed_by_an_opaque_piece_percent": 32, "daylight_through_a_10_nm_film_percent": 20, "width_of_hyperbolic_range_eV": 0.0, "absorption_of_a_small_sphere_in_water_um2_per_um3": {"400 to 700 nm": 15, "700 to 1350 nm": 3.9}, "mean_interband_ε2_from_800_to_2500_nm": 49}, "ground_state": {"method": "r²SCAN", "program": "dft", "energy_above_hull_meV_per_atom": 105, "magnetic_order": "none"}, "notes_on_the_results": {"notes": ["The free electrons' plasma energy is 5.28 eV (4.8 along a, 5.4 along b and 5.6 along c). The plasmon is given for light polarised along c, where the crystal conducts best. With the transitions between bands, the lowest plasmon lies at 14.84 eV, where that polarisation's ε₁ rises through zero and ε₂, with the free electrons' part, is 1.1.", "For light polarised along c, the ε₂ of the transitions between bands is already over 1 at 0.3 eV, the lowest energy that is looked at, so no onset is given. A clear window, in which it stays under 1 just above the plasmon, is looked for only where the plasmon lies under 5 eV.", "At 633 nm, depending on the polarisation, it reflects 61% along a, 67% along b and 64% along c, a contrast of 7 points by the unrounded values.", "The absorption of a small sphere of it in water has no strong, clear peak between 0.5 and 5 eV, but rises to 87 μm² per μm³ by 5 eV. The sphere's plasmon needs ε₁ near −3.5 and a small ε₂.", "The remaining notes are on the crystal's structure and ground state.", "The crystal's relaxation began in space group P2/m with 13 atoms in the primitive cell, and ended within 0.03 Å of the higher symmetry of space group Cmmm."]}, "run_times": {"this_property": ["r²SCAN single point with independent-particle optics (13 atoms, 250 k-points, 182 bands, k·p interpolation between the k-points): 61 s on 16 vCPUs (Intel Xeon)."]}}